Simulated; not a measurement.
{"formula": "Ce3GaBr3", "space_group": "Pm-3m", "property": "a calculation that gave no result", "of": {"calculation": "magnetocrystalline anisotropy", "settings": {"functional": "r2SCAN", "self-consistent": false}}, "method": {"name": "magnetocrystalline anisotropy, for the crystal as relaxed in r²SCAN+rVV10", "program": "dft"}, "notes": ["The remaining notes are on the crystal's structure and ground state.", "r²SCAN leaves the 4f electron of trivalent Ce at the Fermi level, which can make an insulator a metal. A partly filled 4f shell has several states in r²SCAN, and a calculation can end in one that is up to 0.1 eV per atom above the lowest.", "Without a U, r²SCAN+rVV10 can turn an insulating oxide or halide with moments into a metal.", "r²SCAN+rVV10 can give a metal moments that are too large, or that the real one lacks, and can choose the wrong order."], "caution": "The crystal's structure or ground state is in some doubt; see the notes after the results.", "structure": {"cell": {"a": 6.044}, "sites": [["Ce", "3c", 0, 0.5, 0.5], ["Ga", "1b", 0.5, 0.5, 0.5], ["Br", "3d", 0.5, 0, 0]], "relaxed_in": "r²SCAN+rVV10", "starting_structure": "a measured one from the Crystallography Open Database"}, "ground_state": {"method": "r²SCAN+rVV10", "program": "dft", "energy_above_hull_meV_per_atom": 0, "magnetic_order": "antiferromagnetic", "kind_of_order_is_decided_in_this_method": false}, "notes_on_the_results": {"notes": ["The anisotropy is not settled, since the spins' response to spin–orbit coupling could not be solved.", "The remaining notes are on the crystal's structure and ground state.", "One compound that might be among its lowest competing phases, Ce₁₀Ga₅Br₄ (from the Materials Project, space group I4/mcm, with 38 atoms in its primitive cell), went uncalculated, so the energy above the hull may be too low.", "The magnetic order is undecided, since the lowest states are too close to rank with confidence."]}, "run_times": {"this_calculation": ["r²SCAN single point with force-theorem magnetic anisotropy, stopped by an error (14 atoms, 5×5×5 k-mesh, spin-polarised): 52 min on 16 vCPUs (AMD EPYC)."]}}